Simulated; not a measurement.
{"formula": "ErYCBr2", "space_group": "P3m1", "property": "relaxed structure and formation energy", "method": {"name": "r²SCAN+rVV10", "program": "our DFT code", "known_error": "On layered crystals in our tests, it missed measured formation enthalpies by 0.08 eV per atom and volumes by 1.9% on average. Its competing phases and elements may have used any of our builds. Put on one zero, their energies agreed within 0.13 meV per atom in nine of ten, but about one magnetic run in fifty ended in another state."}, "notes": ["A learned potential took the relaxation's first steps, and DFT finished it. No distortion of lower symmetry was looked for, except any that an order of spins or orbitals brings, so the crystal may be unstable against one.", "The hull is built from a list of measured and predicted phases of these elements, in the same method. Most of those were relaxed by a learned potential and then loosely by DFT, which in a few left the potential's cell as it was.", "A label such as Br1 counts that element's sites, in the structure's order.", "Our list of phases has no other structure of this formula, so none was compared.", "Er is calculated as trivalent, with its 4f electrons held in the core, so their moment and levels are left out. Its PAW file is pslibrary's, regenerated with an added f projector that was set by agreement with VASP.", "Holding 4f in the core leaves false steps in formation energy from one lanthanide to the next. The energy above the hull mostly cancels these steps. A frozen 4f shell overstates the lanthanides' contraction. In our r²SCAN tests against measured cells, insulators' volumes were typically 2% too large with Pr or Nd and 1 to 2% too small with Dy to Tm, against 0.5% too large with Y, La or Lu.", "The gap in r²SCAN+rVV10 is typically 20 to 30% too narrow, by our tests."], "values": {"formation_energy_eV_per_atom": -1.573, "energy_above_hull_meV_per_atom": 2, "band_gap_eV": 1.1, "gap_is_direct": false, "least_direct_gap_eV": 1.18, "density_g_per_cm3": 6.11, "volume_Å3_per_atom": 23.25, "magnetic_order_without_4f_moments": "none", "dimensions_of_bonding": 2, "is_polar": true, "nearest_neighbours_Å": {"Er–C": 2.51, "Y–C": 2.53, "Er–Br": 2.86, "Y–Br": 2.89}, "neighbours": {"Er": "3 C at 2.51 Å, 3 Br at 2.86 Å and 3 Y at 3.40 Å [ErC₃Br₃ octahedron, angles 81 to 96°]", "Y": "3 C at 2.53 Å, 3 Br at 2.89 Å and 3 Er at 3.40 Å [YC₃Br₃ octahedron, angles 80 to 95°]", "C": "3 Er at 2.51 Å and 3 Y at 2.53 Å", "Br1": "3 Y at 2.89 Å", "Br2": "3 Er at 2.86 Å"}, "shortest_distances_of_other_pairs_Å": {"Er–Er": 3.72, "Y–Y": 3.72}, "lowest_mixture_of_other_formulas": [{"formula": "Er2CBr2", "space_group": "P-3m1", "share_of_atoms": 0.5, "formation_energy_eV_per_atom": -1.593, "structure_is_from": "OQMD"}, {"formula": "Y2CBr2", "space_group": "P-3m1", "share_of_atoms": 0.5, "formation_energy_eV_per_atom": -1.557, "structure_is_by_analogy": true}], "energy_above_that_mixture_meV_per_atom": 2}, "structure": {"cell": {"a": 3.721, "c": 9.691}, "sites": [["Er", "1a", 0, 0, 0], ["Y", "1b", "1/3", "2/3", 0.2722], ["C", "1c", "2/3", "1/3", 0.134], ["Br", "1a", 0, 0, 0.4714], ["Br", "1b", "1/3", "2/3", 0.8047]], "relaxed_in": "r²SCAN+rVV10", "before_relaxation": {"source": "a calculated one from the Open Quantum Materials Database", "space_group": "P3m1", "cell": {"a": 3.744, "c": 10.405}, "sites": [["Er", "1a", 0, 0, 0], ["Y", "1b", "1/3", "2/3", 0.255], ["C", "1c", "2/3", "1/3", 0.1256], ["Br", "1a", 0, 0, 0.4418], ["Br", "1b", "1/3", "2/3", 0.8159]]}}, "notes_on_the_results": {"notes": ["Through its 3 C and 3 Br, Er shares edges with 6 Er and 3 Y, and corners with 3 Y. Through its 3 C and 3 Br, Y shares edges with 3 Er and 6 Y, and corners with 3 Er.", "The strongest bonds, judged by their lengths, form layers, and the shortest contact between those is Br–Br at 3.88 Å.", "The formation energy is relative to hcp Er (taken without spin, though weak 5d moments would lower that metal by about 20 meV per atom in r²SCAN with 4f frozen), hcp Y (ferromagnetic in r²SCAN+rVV10, unlike the real metal; the moments lower that metal by about 40 meV per Y atom), graphite and solid Br₂.", "No moments survive from a start with parallel spins.", "The band gap is indirect, from Γ to M. The least direct gap lies at M."]}, "run_times": {"relaxation_and_ground_state": ["The learned potential PET-OMat, first guess at the structure, which DFT may not use (5 atoms): 12 s on 4 vCPUs (Intel Xeon).", "Our DFT code, r²SCAN+rVV10 single point (5 atoms, 72 k-points, spin-polarised): 4 s on 4 vCPUs (AMD EPYC).", "Our DFT code, r²SCAN+rVV10 relaxation, 3 runs (5 atoms): from 7 s (72 k-points, 8 steps) to 14 s (400 k-points, 5 steps) on 4 vCPUs (AMD EPYC), summing to 28 s.", "Our DFT code, r²SCAN+rVV10 single point with band energies, 3 runs (5 atoms, 72 k-points): from 3 s (bands at 15 k-points) to 6 s (bands at 99 k-points) on 4 vCPUs (AMD EPYC), summing to 14 s.", "Together these used 3.9 vCPU-minutes."]}}